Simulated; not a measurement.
{"molecule": "ScCl2(OSiMe3)", "what": "The cross section and rate for the ionisation of dichloro(trimethylsiloxo)scandium by electrons, with its polarisability, in the gas", "formula": "C3H9Cl2OScSi", "ligands": {"OSiMe3": "trimethylsiloxo"}, "about": "Each species is calculated as one molecule in vacuum, in its lowest form found. Molecules are chosen to fill series, and some have never been made.", "series": ["The ions of MCl2(OSiMe3), in the gas", "The ions of ScCl2X, in the gas"], "method": {"structure": "The lowest form found of the neutral, a singlet, from starts that the learned potential OrbMol-v2 proposed. It was relaxed in ωB97X-D3(BJ), in PySCF.", "cross_section": "The binary-encounter-Bethe (BEB) model of Kim and Rudd (Phys. Rev. A 50, 3954), a formula with no fitted constant, on the binding and kinetic energies of Hartree–Fock orbitals from PySCF 2.15.1. Those are in def2-TZVP. The level with the largest share (95%) of the orbital that ωB97X-D3(BJ)'s ion lacks is moved to ωB97M-V's vertical ionisation energy, as is any that lies above that, and the others keep Hartree–Fock's energies, which are often too deep. The rates depend strongly on those levels, so they're rougher than the peak. It's the total over all the ions that a collision gives, but leaves out excitation followed by autoionisation. Orbitals of like energies are listed together. Atoms beyond Ne have that basis uncontracted, and SBKJC core potentials, after Huo and Kim (Chem. Phys. Lett. 319, 576). Ionisation from those cores is left out.", "on_G₀W₀'s_levels": "The same sum, on ωB97X-D3(BJ)'s orbitals in that basis, with their binding energies from PySCF's G₀W₀ (density-fitted, by analytic continuation), and with no level moved. Each estimates a band of the photoelectron spectrum, without spin–orbit coupling, though beyond about 20 eV a real band often breaks up into satellites. Levels that DFT puts deeper than 40 eV only keep DFT's energies, and are marked so. A level's make-up is Löwdin's, in the free atoms' orbitals.", "dipole_and_polarisability": "ωB97M-V without its VV10 term, in PySCF, with all electrons in x2c-TZVPPall and diffuse functions. The polarisability is the electronic part alone, from the dipole in small static fields."}, "checks_against_measurements": ["On 1 measured peak cross section of a transition metal's compound, BEB on Hartree–Fock's levels is off by 0.30 Å² (2.0%), but that is too few to judge. BEB on G₀W₀'s levels is off by 9.7%.", "The rates, and the cross sections away from the peak, aren't checked.", "On 23 measured first photoelectron bands of transition metals' compounds (mostly closed shells), G₀W₀ is off by a mean of 0.25 eV (2.6%) and at most 0.7 eV, which passes the limit of 5% that was set beforehand. Their deeper levels aren't checked.", "On 16 measured polarisabilities (of hydrides, halides, three metallocenes and OsO4), ωB97M-V is off by a mean of 0.31 Å³ (3.6%), which passes the limit of 6% that was set beforehand, as do its trends. It had no case like this one, so this counts as unchecked."], "vertical_ionisation_energy_eV": {"ωB97M-V": 10.4, "PBE0-D3(BJ)": 9.93, "r²SCAN-D4": 9.56, "B2GP-PLYP-D3(BJ)": 10.38, "CCSD(T)": 10.58}, "Hartree–Fock_orbitals_[binding_eV,kinetic_eV,electrons]": [[11.7, 33.5, 4, "moved to the ionisation energy"], [12.2, 23.2, 2], [12.5, 22.2, 6], [13.1, 27.7, 2], [13.7, 25.9, 2], [14.2, 41.7, 4], [14.5, 35.4, 2], [14.6, 26.6, 2], [15.1, 28.9, 4], [15.6, 28.8, 4], [15.9, 25.7, 2], [18.5, 43.7, 2], [25.3, 33.0, 4], [26.4, 29.9, 2], [28.6, 15.7, 4], [34.8, 74.6, 2], [45.9, 56.7, 6], [73.5, 32.5, 2], [304.9, 435.9, 6], [559.0, 794.4, 2]], "BEB_cross_section_Å²": {"12 eV": 0.379, "15 eV": 2.4, "20 eV": 7.75, "30 eV": 15.0, "50 eV": 20.8, "70 eV": 22.1, "100 eV": 21.5, "200 eV": 17.0, "500 eV": 9.93, "1000 eV": 6.01}, "its_peak": {"eV": 74, "Å²": 22.1}, "BEB_rate_coefficient_for_Maxwellian_electrons_m³_per_s": {"kT = 2 eV": {"value": 3.6e-16, "with_the_methods'_highest_and_lowest_ionisation_energies": [3.4e-16, 4.9e-16]}, "kT = 3 eV": {"value": 3.5e-15, "with_the_methods'_highest_and_lowest_ionisation_energies": [3.4e-15, 4.2e-15]}, "kT = 5 eV": {"value": 2.6e-14, "with_the_methods'_highest_and_lowest_ionisation_energies": [2.6e-14, 2.9e-14]}, "kT = 10 eV": {"value": 1.5e-13, "with_the_methods'_highest_and_lowest_ionisation_energies": [1.5e-13, 1.5e-13]}}, "on_G₀W₀'s_levels": {"G₀W₀_levels_[binding_eV,kinetic_eV,electrons,make-up]": [[10.9, 36.4, 4, "54% C 2p"], [11.5, 23.9, 2, "84% Cl 3p"], [11.8, 22.9, 6, "91% Cl 3p"], [12.2, 29.6, 2, "81% Cl 3p"], [12.7, 27.3, 2, "84% Cl 3p"], [12.8, 44.3, 4, "48% O 2p, 21% C 2p"], [13.4, 39.9, 2, "41% C 2p, 27% O 2p"], [13.8, 27.3, 2, "58% C 2p, 39% H 1s"], [14.2, 28.5, 4, "54% C 2p, 32% H 1s"], [14.8, 26.5, 6, "53% C 2p, 27% H 1s"], [16.6, 41.0, 2, "42% O 2p, 25% C 2p"], [22.4, 33.8, 4, "52% C 2s, 37% H 1s"], [23.2, 30.7, 2, "49% C 2s, 32% H 1s"], [23.9, 15.9, 4, "90% Cl 3s"], [29.3, 74.9, 2, "75% O 2s"], [40.2, 56.1, 6, "97% Sc 3p", "DFT's"], [63.1, 32.2, 2, "98% Sc 3s", "DFT's"], [279.1, 435.5, 6, "99% C 1s", "DFT's"], [522.8, 793.8, 2, "100% O 1s", "DFT's"]], "BEB_cross_section_Å²": {"12 eV": 0.366, "15 eV": 3.28, "20 eV": 9.29, "30 eV": 17.2, "50 eV": 23.4, "70 eV": 24.6, "100 eV": 23.8, "200 eV": 18.6, "500 eV": 10.8, "1000 eV": 6.53}, "its_peak": {"eV": 72, "Å²": 24.6}, "BEB_rate_coefficient_for_Maxwellian_electrons_m³_per_s": {"kT = 2 eV": 4.4e-16, "kT = 3 eV": 4.3e-15, "kT = 5 eV": 3.1e-14, "kT = 10 eV": 1.7e-13}, "agreement": "Its first level, at 10.80 eV, is 4% above ωB97M-V's vertical ionisation energy. Its peak is 11% above that on Hartree–Fock's levels, and its rate at kT = 3 eV is 23% above theirs."}, "in_ωB97M-V": {"dipole_moment_D": 3.05, "mean_polarisability_Å³": 18.9}, "atoms_in_ωB97X-D3(BJ)_Å": "Sc 0.000 0.000 0.000; Cl -0.766 2.165 0.166; Cl -0.758 -1.724 1.323; C 1.892 -2.347 -3.222; Si 2.480 -0.827 -2.315; C 2.763 0.584 -3.499; C 4.029 -1.197 -1.344; O 1.295 -0.378 -1.239; H 2.652 -2.693 -3.941; H 1.690 -3.171 -2.519; H 0.967 -2.142 -3.783; H 1.844 0.825 -4.057; H 3.547 0.331 -4.232; H 3.081 1.493 -2.963; H 4.846 -1.508 -2.015; H 4.372 -0.309 -0.788; H 3.858 -2.010 -0.621", "run_times": ["ωB97X-D3(BJ) relaxations of a neutral species, with its vibrations, and its single points in four functionals and with spin–orbit coupling, and its ions at that structure, its Hartree–Fock orbitals and its dipole in small fields, in PySCF (17 atoms): 1,304 s on 8 vCPUs (Intel Xeon).", "ωB97X-D3(BJ) single points of a neutral and its cation, with the neutral's Hartree–Fock orbitals and G0W0 levels, in PySCF (17 atoms): 301 s on 8 vCPUs (AMD EPYC)."]}